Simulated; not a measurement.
{"formula": "Sc2FeGeSi", "space_group": "C2/m", "property": "Bader charges", "method": {"name": "r²SCAN, with Bader's analysis of the density", "program": "our DFT code", "known_error": "In our tests on over 100 crystals, our DFT code's and VASP's mean charges of an element differed by 0.01 e in the median, and by about 0.3 e at most, in perchlorates, where our DFT code's match a calculation with all the electrons."}, "notes": ["A Bader charge is not an oxidation state: in a salt it's usually smaller, and in an alloy it also counts how the atoms share the space.", "Our own script averages the atoms' charges, and gives any maximum of the density on a bond between two like atoms of a non-metal or metalloid to those atoms.", "Electrons between the atoms, as in an electride, count as an atom's unless the density has a maximum there.", "The remaining notes are on the crystal's structure and ground state.", "r²SCAN puts the magnetic metals Cr, Fe and Co too low in energy beside many of their compounds, so one that has been made can seem unstable, most of all where that element is among its competing phases.", "r²SCAN can give a metal moments that are too large, or that the real one lacks, and can choose the wrong order."], "caution": "The crystal's structure or ground state is in some doubt; see the notes after the results.", "structure": {"cell": {"a": 10.036, "b": 4.038, "c": 9.537, "beta": 117.83}, "sites": [["Sc", "4i", 0.0039, 0, 0.3258], ["Sc", "4i", 0.184, 0, 0.1021], ["Fe", "4i", 0.2803, 0, 0.6414], ["Ge", "4i", 0.3536, 0, 0.4297], ["Si", "4i", 0.4874, 0, 0.1198]], "relaxed_in": "r²SCAN", "starting_structure": "a calculated one from the Open Quantum Materials Database"}, "values": {"mean_charges_e": {"Sc": 1.51, "Fe": -0.38, "Ge": -1.06, "Si": -1.59}, "mean_basin_volumes_Å3": {"Sc": 11.8, "Fe": 15.7, "Ge": 20.5, "Si": 25.7}}, "ground_state": {"method": "r²SCAN", "program": "our DFT code", "energy_above_hull_meV_per_atom": 79, "magnetic_order": "antiferromagnetic"}, "notes_on_the_results": {"notes": ["The remaining notes are on the crystal's structure and ground state.", "In its magnetic order, a distortion shifts atoms by up to 0.04 Å, which is averaged out in the structure that is given."]}, "run_times": {"this_property": ["Our DFT code, r²SCAN single point with Bader charges (20 atoms, 392 k-points, spin-polarised): 1.8 min on 16 vCPUs (AMD EPYC)."]}}